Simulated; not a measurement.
{"formula": "NaH3Se2O6", "space_group": "P2_1/c", "property": "relaxed structure and ground state", "method": {"name": "r²SCAN+D4", "program": "dft", "in_general": "The crystal is relaxed with density functional theory in a plane-wave PAW code, using r²SCAN+D4, with spin. That is r²SCAN, a meta-GGA functional, with the D4 correction for dispersion forces. DFT starts from a learned potential's guess (PET-MAD or PET-OMat) where that lies near the starting structure, and from the starting structure too where the guess goes far. A few collinear magnetic orders are tried wherever a moment survives, and the relaxation keeps the starting symmetry unless such an order lowers it. All this is at 0 K, for perfectly ordered crystals, without zero-point energy, spin–orbit coupling or a Hubbard U. D4 adds an attraction between pairs of atoms, whose strength goes by their elements, their numbers of neighbours and their estimated charges, and a term for triples. For many elements the pairs' strength can change abruptly with the number of neighbours, which put steps of up to 40 meV per atom in the energies of their measured crystals as we scaled the cells. Such steps turned up with Be, Na, Mg, K, Ca, Cr, Mn, Fe, Co, Ni, Rb, Sr, Tc, Ru, Pd, In, Sn, Cs, Ba, Eu, Re, Os, Tl and Pb, though seldom with some of them. Smaller ones, of up to about 7 meV per atom, also turned up with some of the other elements, most often Mo and W.", "caveats": ["In the real crystal, each H lies in one of two places at random. Here a third of them lie midway between those places, and the rest in one of them."]}, "notes": ["The dispersion term of r²SCAN+D4 can change abruptly with an atom's number of neighbours. As we scaled measured crystals' cells, this put steps of up to 18 meV per atom in the energies of some with Na. We didn't check this crystal or its elements' references for such a step. One could make its cell and energy wrong."], "structure": {"cell": {"a": 5.774, "b": 4.761, "c": 11.55, "beta": 118.5}, "sites": [["Na", "2a", 0, 0, 0], ["H", "2b", 0.5, 0, 0], ["H", "4e", 0.276, 0.0411, 0.666], ["Se", "4e", 0.3259, 0.6136, 0.8315], ["O", "4e", 0.1407, 0.7079, 0.1937], ["O", "4e", 0.3324, 0.6796, 0.4543], ["O", "4e", 0.3533, 0.2107, 0.6425]], "relaxed_in": "r²SCAN+D4", "starting_structure": "a calculated one from the Materials Cloud three-dimensional crystals database, as copied in the data set Massive Atomic Diversity", "before_relaxation": {"space_group": "P2_1/c", "cell": {"a": 5.742, "b": 4.739, "c": 11.572, "beta": 118.09}, "sites": [["Na", "2a", 0, 0, 0], ["H", "2b", 0.5, 0, 0], ["H", "4e", 0.2693, 0.029, 0.672], ["Se", "4e", 0.331, 0.6072, 0.8315], ["O", "4e", 0.1386, 0.7033, 0.1956], ["O", "4e", 0.3416, 0.6914, 0.4582], ["O", "4e", 0.3522, 0.2077, 0.6484]]}}, "values": {"volume_Å3_per_atom": 11.63, "density_g_per_cm3": 3.33, "formation_energy_eV_per_atom": -1.104, "band_gap_eV": 4.74, "least_direct_gap_eV": 4.9, "magnetic_order": "none"}, "notes_on_the_results": {"notes": ["Relaxed NaH₃Se₂O₆: space group P2_1/c, 24 atoms in the primitive cell, 11.63 Å³ per atom, 3.33 g/cm³", "Neighbours: Na has 6 O (2 at 2.36, 2 at 2.38 and 2 at 2.42 Å) [NaO₆ octahedron, angles 81 to 99°]. H1 has 2 O at 1.21 Å (180° apart). H2 has 1 O at 1.02 Å, and faces 1 O at 1.54 Å (O–H···O 176°). Se has 3 O (1 at 1.67, 1 at 1.71 and 1 at 1.79 Å) [SeO₃ trigonal pyramid]. O1 has 1 H at 1.54 Å on another atom, 1 Se at 1.67 Å and 1 Na at 2.42 Å. O2 has 1 H at 1.21 Å, 1 Se at 1.71 Å and 1 Na at 2.38 Å. O3 has 1 H at 1.02 Å, 1 Se at 1.79 Å and 1 Na at 2.36 Å.", "Formation energy: −1.104 eV per atom, from bcc Na (space group Im-3m), H₂ molecules, trigonal Se (space group P3_121) and O₂ molecules.", "Magnetism: no moments survive from a start with parallel spins.", "Band gap (r²SCAN+D4): 4.74 eV, indirect, from the zone-boundary point k = (0, 0.5, 0.5) to a point near k = (0.5, 0.18, 0). The least direct gap is 4.90 eV, at a point near k = (0.5, 0.22, 0). Here k is in the reciprocal axes of the conventional cell."]}, "run_times": {"this_calculation": ["The learned potential PET-MAD, first guess at the structure, which DFT may not use (24 atoms): 14 s on 4 vCPUs (AMD EPYC).", "r²SCAN+D4 single point (24 atoms, 36 k-points, spin-polarised): 16 s on 4 vCPUs (AMD EPYC).", "r²SCAN+D4 single point (24 atoms, 144 k-points): 8 s on 16 vCPUs (AMD EPYC).", "r²SCAN+D4 relaxation (24 atoms, 36 k-points, 9 steps): 8 s on 16 vCPUs (AMD EPYC).", "r²SCAN+D4 single point with band energies, 2 runs (24 atoms, 36 k-points): 12 s (bands at 94 k-points) and 14 s (bands at 38 k-points) on 16 vCPUs (Intel Xeon).", "r²SCAN+D4 single point with band energies (24 atoms, 36 k-points, bands at 9 k-points): 9 s on 4 vCPUs (AMD EPYC).", "Together these used 14 vCPU-minutes."]}}